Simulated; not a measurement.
{"formula": "Tm2Sn2O7", "space_group": "Fd-3m", "property": "lattice thermal conductivity", "of": {"temperature_K": 300}, "method": {"name": "the phonons' Boltzmann equation with three-phonon, four-phonon and isotope scattering, and wave-like tunnelling between branches, on forces from r²SCAN", "program": "Our DFT code, phono3py 4.13 and FourPhonon 1.3, with our own scripts for the force constants", "known_error": "In our test of r²SCAN near 300 K on 7 crystals with such strongly damped phonons, it was typically a factor of 1.4 from the measured value, and mostly too low."}, "notes": ["The crystal is taken as perfectly ordered, and any mixing of its elements on one kind of site, as in a solid solution, would usually lower the conductivity, and greatly if their masses differ widely.", "The conductivity is a mean over directions, for the perfect lattice as it is at 0 K, whether or not that survives to this temperature.", "The force constants were fitted to the forces in 32 randomly displaced supercells, with Born charges found by perturbation theory in our DFT code with r²SCAN.", "The strongest bonds set the cubic forces' share, which says little of a loosely held atom.", "The carriers' medians are weighted by the heat that each mode carries, and that of the free path needn't be the product of the other two. These medians follow whichever modes still carry the heat, so more scattering can raise them.", "Branches are counted from the lowest at each wavevector.", "The phonons' mesh has 343 wavevectors, and a listed mode's share of the heat is that of all its equivalent wavevectors together. The modes nearest Γ also stand for the longer waves that the mesh misses, so their shares, and those of the lowest frequencies, depend on the mesh. The four-phonon rates are sampled at random, so the lifetime and share of a mode that is scattered mostly that way can be far off.", "Tunnelling between branches is in the conductivity, and is left out of the shares of the heat and of the medians.", "The 4f levels of Tm, which scatter phonons and hold heat in a real crystal, are left out.", "Wavevectors q are in the reciprocal axes of the conventional cell.", "Our tests of these vibrations against measurement had no crystal with a partly filled 4f shell in the core.", "The values leave out spin–orbit coupling.", "The remaining notes are on the crystal's structure and ground state.", "Tm is calculated as trivalent, with its 4f electrons held in the core, so their moment and levels are left out. Its PAW file is pslibrary's, regenerated with an added f projector that was set by agreement with VASP.", "Tm's empty 4f level may really lie below the conduction band, and narrow the gap.", "The gap in r²SCAN is usually too narrow, unless a real 4f level lies inside it.", "The ground state's values with spin–orbit coupling are our DFT code's without it, plus the changes that VASP finds in r²SCAN, since our DFT code can't add it with our PAW files that hold 4f electrons in the core."], "caution": "Some of these results are doubtful; see the notes after them.", "values": {"conductivity_W_per_m_K": 2.6, "isotopically_pure_conductivity_W_per_m_K": 2.6, "conductivity_in_100_nm_grains_W_per_m_K": 2.0, "frequency_below_which_heat_is_carried_in_100_nm_grains_cm-1": {"50%": 77, "90%": 343}, "percent_of_heat_by_the_lowest_three_branches_in_100_nm_grains": 47, "lattice_thermal_diffusivity_mm2_per_s": 1.0, "isochoric_heat_capacity_MJ_per_m3_K": 2.59, "heat_carriers": {"median_free_path_nm": 23, "median_speed_km_per_s": 3.2, "median_lifetime_ps": 6.8, "percent_of_heat_capacity_that_carries_half_the_heat": 0.34}, "frequency_below_which_heat_is_carried_cm-1": {"50%": 48, "90%": 256}, "percent_of_heat_by_frequency_cm-1": {"0 to 50": 52, "50 to 100": 20, "100 to 150": 8, "150 to 200": 5, "200 to 250": 4, "250 to 300": 3, "300 to 350": 1, "350 to 400": 2, "400 to 450": 1, "over 450": 4}, "percent_of_heat_by_branch": {"1": 24, "2": 27, "3": 11, "4": 1, "5": 1, "6": 8, "7 to 66": 28}, "modes_that_carry_the_most_heat": [{"branch": 1, "at": "q = (1/7, 1/7, 1/7)", "equivalent_wavevectors": 8, "frequency_cm-1": 29, "speed_km_per_s": 3.4, "lifetime_ps": 42, "percent_of_heat": 14.8}, {"branch": 2, "at": "q = (1/7, 1/7, 1/7)", "equivalent_wavevectors": 8, "frequency_cm-1": 29, "speed_km_per_s": 3.4, "lifetime_ps": 42, "percent_of_heat": 14.8}, {"branch": 3, "at": "q = (1/7, 1/7, 1/7)", "equivalent_wavevectors": 8, "frequency_cm-1": 49, "speed_km_per_s": 5.8, "lifetime_ps": 6.8, "percent_of_heat": 7.3}, {"branch": 6, "at": "q = (2/7, 2/7, 0)", "equivalent_wavevectors": 12, "frequency_cm-1": 77, "speed_km_per_s": 5.0, "lifetime_ps": 4.2, "percent_of_heat": 3.8}, {"branch": 2, "at": "q = (2/7, 0, 0)", "equivalent_wavevectors": 6, "frequency_cm-1": 31, "speed_km_per_s": 3.2, "lifetime_ps": 17, "percent_of_heat": 3.7}, {"branch": 1, "at": "q = (2/7, 0, 0)", "equivalent_wavevectors": 6, "frequency_cm-1": 31, "speed_km_per_s": 3.2, "lifetime_ps": 17, "percent_of_heat": 3.7}, {"branch": 2, "at": "q = (2/7, 2/7, 0)", "equivalent_wavevectors": 12, "frequency_cm-1": 45, "speed_km_per_s": 2.7, "lifetime_ps": 14, "percent_of_heat": 3.7}, {"branch": 6, "at": "q = (3/7, 1/7, 1/7)", "equivalent_wavevectors": 24, "frequency_cm-1": 88, "speed_km_per_s": 4.3, "lifetime_ps": 2.7, "percent_of_heat": 3.2}], "heat_capacity_weighted_anharmonic_linewidth_percent_of_frequency": 5.1, "cubic_forces_at_classical_thermal_displacements_percent_of_harmonic": 13, "four_phonon_percent_of_heat_carrying_phonons_scattering": 19, "tunnelling_percent_of_conductivity": 22}, "structure": {"origin_choice": 2, "cell": {"a": 10.298}, "sites": [["Tm", "16c", 0, 0, 0], ["Sn", "16d", 0.5, 0.5, 0.5], ["O", "8a", 0.125, 0.125, 0.125], ["O", "48f", 0.4096, 0.125, 0.125]], "relaxed_in": "r²SCAN", "starting_structure": "a calculated one from the Materials Project"}, "ground_state": {"method": "r²SCAN", "program": "our DFT code", "energy_above_hull_meV_per_atom": 0, "magnetic_order_without_4f_moments": "none"}, "notes_on_the_results": {"notes": ["The conductivity would be 32% higher without four-phonon scattering, and 1% higher in the relaxation-time approximation.", "Our own correction for the longest sound waves, which phono3py's mesh samples poorly, gives 16% of the conductivity.", "The grains' walls are taken to scatter every phonon. The conductivity in grains includes 0.57 W/(m K) of tunnelling, which was calculated again with the walls' scattering added to the modes' widths.", "Tunnelling isn't calculated again for the mean values without four-phonon scattering and with one isotope of each element, but is held at 0.57 W/(m K).", "By the fitted force constants, the lowest optical mode at Γ is 58 cm⁻¹, with 99% of its kinetic energy on Tm; and the lowest mode of the waves that double the cell, at L, is 59 cm⁻¹, moving the atoms mostly across the wavevector, with 100% of its kinetic energy on Tm. A mode can be low because its atoms are heavy, so these shares needn't show which atom is held most loosely.", "At 300 K its phonons are strongly damped. Heat then also shifts their frequencies, which is left out, and can change the value by a third or more.", "A separate calculation of its harmonic spectrum, by frozen waves, found no imaginary mode at its own wavevectors."]}, "run_times": {"this_property": ["Drawing of randomly displaced supercells: 2 s on 4 vCPUs (AMD EPYC).", "Our DFT code, r²SCAN single point, 24 runs: from 10 s (110 atoms, 2 k-points) to 29 s (110 atoms, 2×2×2 k-mesh) on 16 vCPUs (AMD EPYC), summing to 6.2 min.", "Our DFT code, r²SCAN single point, 12 runs: from 21 s (66 atoms, 4 k-points) to 26 s (88 atoms, 2 k-points) on 4 vCPUs (AMD EPYC), summing to 4.8 min.", "Our DFT code, r²SCAN DFPT permittivity and Born charges with their ground state (22 atoms, 4×4×4 k-mesh, 4×4×4 k-mesh for the field's response in a reduced basis): 97 s on 16 vCPUs (AMD EPYC).", "phono3py and FourPhonon, phonon Boltzmann transport with three-phonon scattering and randomly sampled four-phonon processes, after a fit of force constants to given forces (22 atoms, 343 three-phonon q-points): 89 s on 16 vCPUs (AMD EPYC).", "Together these used 2.8 vCPU-hours."]}}